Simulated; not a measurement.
{"property": "core-level binding energies and their shifts (XPS)", "surface": "Ge(100)-(2×1), with one H on each dimer atom", "species": "GaMe3 (trimethylgallium), after a reaction on the surface. It is split into C2H6Ga (bonded to the surface's Ge) and CH3 (bonded to the surface's Ge). Within the adsorbate 1 Ga–C bond opened. Within the slab 1 Ge–Ge bond opened.", "structure_from": "r²SCAN+rVV10 in our DFT code relaxed it, after a search with a learned potential. That search was for the whole adsorbate and met this product on the way, so other products may lie lower, and the barrier to it wasn't calculated. In that functional it lies at -0.57 eV from the clean slab and the free adsorbate.", "series": ["Core levels of the products of the adsorption of the compounds MMe3 on Ge(100)-(2×1), with one H on each dimer atom, changing the central atom M", "Core levels of the products of the adsorption of GaMe3 on H-ended (100) faces, changing the semiconductor", "Core levels of the products of the adsorption of GaMe3 on H-ended Ge, changing the face", "Core levels of the products of the adsorption of GaMe3 on Ge(100), changing how the surface is ended"], "slab": "The slab was cut from the bulk crystal, with 7 atomic layers and an H-capped back. The lowest 2 layers and their H are held. Here its cell has 56 Ge, 33 H, Ga and 3 C in all, on 1.28 nm², which makes 0.78 of the added species per nm².", "definition": "A binding energy is the energy that takes one electron out of that atom's core shell, with the other electrons relaxed and the nuclei held, as in the main line of an X-ray photoelectron spectrum (XPS). It counts from the clean face's vacuum level, with the substrate's own lines held where they are on the clean face, as spectra are aligned in practice. A measured spectrum counts from the sample's Fermi level, and so lies several eV lower, so it's the distances between the lines here, the substrate's included, that compare with one. A shift is this line less the other, so that a positive one is a higher binding energy. Its initial-state part is the change in the depth of the shell's Kohn–Sham level without a hole, and its final-state part is the rest, which is negative where the hole is better screened. Satellites, multiplets and vibrations are left out.", "method": "Plane-wave PAW DFT in VASP 6.6.1, in r²SCAN, HSE06 and PBEsol, all on that one structure, with a cutoff of 450 eV, real-space projectors, Gaussian smearing of 0.05 eV, a shifted 2×2 mesh, and the Coulomb kernel cut off across the vacuum. The PAW files are Ge_d, H, Ga_d and C. Each energy is the difference of two self-consistent total energies, with and without the hole (ΔSCF). The hole is spherical and has no spin, and the rest of the core is frozen. The runs have no spin. The electron leaves the slab. Our own classical correction turns the thin slab, with a hole in every cell, into a thick solid with one hole. It treats the hole as a charge in a layered dielectric (after Komsa and Pasquarello, Phys. Rev. Lett. 110, 095505, 2013), whose permittivity is the slab's own answer to a field in r²SCAN. With a hole the bands' fillings are held, with few or no empty bands, so VASP's warnings of too few bands and of their order are expected. The energy is minimised until a step gains under 3 meV, or for at most 16 steps (twice, if those still gain over 30), in PBEsol from the ground state's orbitals, and then in each other functional from the last one's. That aims at the state which grows out of the ground state, though where the hole pulls an empty level down, electrons can drift into it. Ge's 3d shell is in the valence, so a hole in its 3p shell stands in for one in 3d. HSE06 took one point of that mesh, plus r²SCAN's change from there to the whole mesh. Charges are Bader's, from critic2, and count the hole's own. They're only a rough guide to a shift, since a hole makes its atom's basin swell, and the border between two atoms of one element moves easily. So a species' gain of Bader electrons overstates what the hole draws from the slab, most of all where its atom is bonded to the surface. A bond here is a distance within about 0.4 Å of the sum of two covalent radii.", "scale": "The calculation gives only differences, so each functional is made to match one measured line of each element, which no shift depends on: Ga 2p3/2 at 1116.4 eV from the Fermi level in gallium (as given by the X-Ray Data Booklet), with HSE06 made to match r²SCAN on GaMe3 gas instead; C 1s at 290.84 eV in CH4 gas (as given by Wang and Chong, 2025); Ge 3d5/2 at 36.85 eV in GeH4 gas (our estimate from the unresolved doublet's 36.9 eV in Perry and Jolly, 1973, on a later calibration). ", "known_errors": "Our lab check was on bare and ended faces of Si, Ge, diamond and SiC, small organic molecules on Si and Ge, and bare III–V faces. r²SCAN missed 31 measured shifts between two lines of one element in one sample by 0.12 eV on average, or 25% of their mean size (HSE06 by 0.12 eV and PBEsol by 0.14 eV), and by 0.6 at most, and had the right sign in 24 of the 25 of 0.2 eV or more. It missed 6 distances between lines of unlike elements by 0.17 eV on average, or 0.06% (HSE06 by 0.16 eV and PBEsol by 0.24 eV), and by 0.3 at most. In a change of those from one species or surface to another it missed by 0.23 eV, or 25% of the changes' mean size. That met our own marks. It had no case like this one, with such a species on this sort of substrate, so these values' errors may be larger. The scale of Ga is set in a metallic crystal, and carries over to other materials less well. On such scales r²SCAN's binding energies of gases were off from measurements by -0.1 to +0.1 eV for Sn, -1.2 to -0.3 eV for Ti, -1.1 to -0.3 eV for Cr, +0.3 to +0.4 eV for Fe and +0.2 to +0.9 eV for Co (at most 0.3%), and no other element was tested. A distance between such a line and another element's has that error too, and shifts between like compounds should be surer. On the molecules by which we chose the PAW files, r²SCAN's shifts differed on average from those of all-electron PySCF, whose whole core relaxes, by 0.04 eV for Ga (2%; 4 molecules; 0.29 eV in the final-state part alone), 0.05 eV for C (1%; 10 molecules; 0.03 eV in the final-state part alone) and 0.04 eV for Ge (1%; 5 molecules; 0.10 eV in the final-state part alone). In tests on a few insulators and semiconductors, a line moved by 0.03 eV on average and 0.16 at most with the holes twice as far apart, at the same coverage (21 holes, in PBEsol); by 0.03 eV on average and 0.10 at most with a thicker slab (9 holes, in PBEsol); by 0.01 eV on average and 0.08 at most with a finer k-mesh (15 holes, in PBEsol); by 0.03 eV on average and 0.13 at most with a cutoff of 600 eV and exact projectors (9 holes, in r²SCAN). No shift of a surface species from a free molecule was checked against measurements, and such a one also has the error of the face's vacuum level. The lines are for this coverage, and include the field of the species in the other cells. In three PBEsol tests outside metals, a quarter of the coverage moved a line by 0.14 to 0.37 eV, or 14 to 27% of the species' change to the vacuum level. A line also depends on its structure: bonds 0.02 Å shorter moved one molecule's Hf 4f by 0.22 eV.", "substrate": {"about": "Its own lines are of a hole on one atom near the clean slab's middle, which is only 4 Å under its outermost atoms, moved by their initial-state shifts to the mean of that element's atoms there.", "binding_energy_eV": {"Ge 3d5/2": {"r²SCAN": 33.66, "HSE06": 33.71, "PBEsol": 33.7}}, "standard_deviation_of_those_atoms'_levels_in_r²SCAN_eV": {"Ge": 0.12}, "electronic_permittivity_in_the_slab's_middle_in_r²SCAN": 14.3, "change_of_the_vacuum_level_from_the_clean_face's_in_r²SCAN_eV": -0.39}, "lines": [{"line": "Ga 2p3/2", "atom": "Ga1", "which_is": "Ga in C2H6Ga, bonded to 2 C, and to Ge of the surface", "atoms_like_it_with_itself": 1, "bond_lengths_ang": {"C": [1.96, 1.96], "surface Ge": [2.44]}, "height_over_the_clean_face's_outermost_heavy_atom_ang": 2.5, "binding_energy_eV": {"r²SCAN": 1121.93, "HSE06": 1121.93, "PBEsol": 1121.76}, "shifts": [{"from": "free GaMe3's Ga bonded to 3 C", "eV": {"r²SCAN": -1.23, "HSE06": -1.23, "PBEsol": -1.31}, "initial-state_part_in_r²SCAN_eV": 0.96, "final-state_part_in_r²SCAN_eV": -2.19}], "in_r²SCAN": {"bader_charge_without_and_with_the_hole_e": [1.02, 1.08], "species'_gain_of_bader_electrons_with_the_hole": 0.6, "correction_for_the_hole's_images_already_included_eV": 2.66}}, {"line": "C 1s", "atom": "C2", "which_is": "C in CH3, bonded to 3 H, and to Ge of the surface", "atoms_like_it_with_itself": 1, "bond_lengths_ang": {"H": [1.09, 1.09, 1.09], "surface Ge": [1.98]}, "height_over_the_clean_face's_outermost_heavy_atom_ang": 1.8, "binding_energy_eV": {"r²SCAN": 289.02, "HSE06": 289.04, "PBEsol": 289.0}, "shifts": [{"from": "free GaMe3's C bonded to 3 H and Ga", "eV": {"r²SCAN": -0.55, "HSE06": -0.56, "PBEsol": -0.67}, "initial-state_part_in_r²SCAN_eV": 1.5, "final-state_part_in_r²SCAN_eV": -2.05}], "in_r²SCAN": {"bader_charge_without_and_with_the_hole_e": [-0.44, -1.25], "species'_gain_of_bader_electrons_with_the_hole": 0.45, "correction_for_the_hole's_images_already_included_eV": 2.58}}, {"line": "C 1s", "atom": "C3", "which_is": "C in C2H6Ga, bonded to 3 H and Ga", "atoms_like_it_with_itself": 2, "bond_lengths_ang": {"H": [1.09, 1.09, 1.09], "Ga": [1.96]}, "height_over_the_clean_face's_outermost_heavy_atom_ang": 3.5, "binding_energy_eV": {"r²SCAN": 288.6, "HSE06": 288.6, "PBEsol": 288.64}, "shifts": [{"from": "free GaMe3's C bonded to 3 H and Ga", "eV": {"r²SCAN": -0.98, "HSE06": -0.99, "PBEsol": -1.03}, "initial-state_part_in_r²SCAN_eV": 0.66, "final-state_part_in_r²SCAN_eV": -1.64}], "in_r²SCAN": {"bader_charge_without_and_with_the_hole_e": [-0.4, -1.24], "species'_gain_of_bader_electrons_with_the_hole": 0.35, "correction_for_the_hole's_images_already_included_eV": 2.92}}, {"line": "Ge 3d5/2", "atom": "Ge4", "which_is": "surface Ge bonded to H and 2 Ge, and to Ga of the species", "atoms_like_it_with_itself": 1, "bond_lengths_ang": {"H": [1.56], "Ge": [2.45, 2.45], "species Ga": [2.44]}, "height_over_the_clean_face's_outermost_heavy_atom_ang": 0.2, "binding_energy_eV": {"r²SCAN": 33.62, "HSE06": 33.68, "PBEsol": 33.66}, "shifts": [{"from": "the substrate's own line", "eV": {"r²SCAN": -0.03, "HSE06": -0.03, "PBEsol": -0.04}, "initial-state_part_in_r²SCAN_eV": -0.31, "final-state_part_in_r²SCAN_eV": 0.28}], "in_r²SCAN": {"bader_charge_without_and_with_the_hole_e": [0.14, -0.09], "correction_for_the_hole's_images_already_included_eV": 2.38}}, {"line": "Ge 3d5/2", "atom": "Ge5", "which_is": "surface Ge bonded to H and 2 Ge, and to C of the species", "atoms_like_it_with_itself": 1, "bond_lengths_ang": {"H": [1.54], "Ge": [2.44, 2.44], "species C": [1.98]}, "height_over_the_clean_face's_outermost_heavy_atom_ang": 0.1, "binding_energy_eV": {"r²SCAN": 34.08, "HSE06": 34.12, "PBEsol": 34.07}, "shifts": [{"from": "the substrate's own line", "eV": {"r²SCAN": 0.42, "HSE06": 0.42, "PBEsol": 0.36}, "initial-state_part_in_r²SCAN_eV": 0.04, "final-state_part_in_r²SCAN_eV": 0.38}], "in_r²SCAN": {"bader_charge_without_and_with_the_hole_e": [0.67, 0.44], "correction_for_the_hole's_images_already_included_eV": 2.32}}], "agreement_of_the_functionals": {"shifts_whose_sign_they_agree_on": 4, "shifts_whose_sign_they_disagree_on": 0, "other_shifts_within_0.1_eV_of_zero_in_one_or_more": 1, "their_mean_span": "0.07 eV, or 10% of the shifts' mean size"}, "clean_face's_top_atoms'_binding_energies_in_r²SCAN_eV": ["Ge bonded to H and 3 Ge, 0.0 Å deep: 33.81", "Ge bonded to 4 Ge, 1.3 Å deep: 33.65"], "structure": {"about": "In Å, with z along the outward normal. The atoms with lines are numbered, and the rest of the species and the slab's nearest atoms follow.", "cell_ang": [[11.313, 0.0, 0.0], [0.0, 11.313, 0.0], [0.0, 0.0, 24.0]], "atoms": ["Ga1 0.00 0.00 0.00", "C2 1.98 -2.00 -0.75", "C3 -1.17 -1.24 0.96", "Ge4 -0.46 0.45 -2.36", "Ge5 2.70 -2.71 -2.45", "H -2.17 -0.81 1.03", "H -0.80 -1.42 1.97", "H -1.27 -2.20 0.45", "H 0.90 -2.19 -0.72", "H 2.20 -0.93 -0.70", "H 2.45 -2.49 0.10", "C 1.27 1.15 0.95", "H 2.22 1.25 0.42", "H 0.84 2.15 1.05", "H 1.46 0.76 1.95", "H 3.76 -3.76 -2.06", "H -1.56 1.55 -2.28", "H 2.72 3.01 -1.12", "H -3.02 -2.73 -1.11", "Ge 1.07 -3.92 -3.80", "Ge 3.91 -1.08 -3.80", "Ge -1.65 -1.16 -3.77", "Ge 1.15 1.64 -3.77", "H -0.47 -5.21 -1.09", "H 5.20 0.46 -1.09", "Ge 3.06 2.60 -2.56", "Ge -2.60 -3.07 -2.56"]}, "run_times": ["the ground state of a slab in VASP, in PBEsol and then r²SCAN, with its answer to a field (93 atoms): 1,349 s on 16 vCPUs (AMD EPYC).", "the ground state of a slab in VASP, in PBEsol and then r²SCAN and then HSE06 (93 atoms): 2,347 s on 16 vCPUs (AMD EPYC).", "a core hole of a slab in VASP, in PBEsol and then r²SCAN, 5 runs (93 atoms): 471 to 679 s each on 16 vCPUs (AMD EPYC).", "a core hole of a slab in VASP, in PBEsol and then r²SCAN and then HSE06, 5 runs (93 atoms): 1,332 to 1,838 s each on 16 vCPUs (AMD EPYC, Intel Xeon)."]}